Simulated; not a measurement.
{"formula": "Ba2CuScO4", "space_group": "P4/mmm", "property": "Bader charges", "method": {"name": "r²SCAN, with Bader's analysis of the density", "program": "our DFT code", "known_error": "In our tests on over 100 crystals, our DFT code's and VASP's mean charges of an element differed by 0.01 e in the median, and by about 0.3 e at most, in perchlorates, where our DFT code's match a calculation with all the electrons."}, "notes": ["Sites are numbered by element in the order of the structure's list, and are given only where an element's atoms differ by 0.05 e or more.", "A Bader charge is not an oxidation state: in a salt it's usually smaller, and in an alloy it also counts how the atoms share the space.", "Our own script averages the atoms' charges, and gives any maximum of the density on a bond between two like atoms of a non-metal or metalloid to those atoms.", "The remaining notes are on the crystal's structure and ground state.", "r²SCAN puts Cu's and Ag's filled d levels too high, so such a compound's gap is typically 0.8 to 1.5 eV too narrow, and can close."], "values": {"mean_charges_e": {"Ba": 1.52, "Cu": 0.39, "Sc": 2.07, "O": -1.37}, "charges_of_unlike_sites_e": {"O1": -1.41, "O2": -1.33}, "mean_basin_volumes_Å3": {"Ba": 24.8, "Cu": 22.5, "Sc": 8.1, "O": 13.9}}, "structure": {"cell": {"a": 4.132, "c": 7.957}, "sites": [["Ba", "2g", 0, 0, 0.2675], ["Cu", "1c", 0.5, 0.5, 0], ["Sc", "1d", 0.5, 0.5, 0.5], ["O", "2e", 0, 0.5, 0.5], ["O", "2h", 0.5, 0.5, 0.2244]], "relaxed_in": "r²SCAN", "starting_structure": "a calculated one from the Materials Project"}, "ground_state": {"method": "r²SCAN", "program": "our DFT code", "energy_above_hull_meV_per_atom": 0, "magnetic_order": "none"}, "run_times": {"this_property": ["Our DFT code, r²SCAN single point with Bader charges (8 atoms, 294 k-points): 10 s on 4 vCPUs (AMD EPYC)."]}}